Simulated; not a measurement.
{"formula": "BaBi2F11", "space_group": "Ibam", "property": "orbital make-up of the electronic states", "method": {"name": "r²SCAN, with Löwdin's projections of the states", "program": "our DFT code", "known_error": "In our tests on 61 crystals, our DFT code and VASP agreed within 0.05 eV on a centre and 1 point on a share nine times in ten, but another choice of orbitals often changes a share by 10 to 60% of itself, and typically moves a centre by 0.1 eV, or by 0.3 for an early metal's d and 0.7 for a metal's p."}, "notes": ["Our DFT code projects the states on free atoms' orbitals, made orthogonal by Löwdin's method, and our own script averages over energy, so counts and shares are approximate.", "A shell's centre is the mean energy of the middle 80% of its filled states, over all its element's atoms, and its marks are the means around their 10% and 90% points. Its count includes its share of the bonds, so a formally empty shell has one too.", "What a shell has below the lowest energy that is counted, as in the 2s bands of N, O and F, is left out, so its count can be short.", "Energies are from the Fermi level, and states are counted down to −12 eV, or −17 for Ba 5p and Bi 6s. A shell may have gaps between its marks, so its centre is a mean and needn't be a level. Weight in a distant band can pull a mark far out, and the centre too.", "Densities of states are of both spins, and are converged to about 5%, except beside narrow peaks and in dips. Those at the Fermi level are averaged over about 0.1 eV, so beside a steep edge they take in its tail.", "The rest of the states lies in shells that aren't named, such as most elements' outer s, or in no orbital, as between the atoms. Most metals' empty p shells aren't projected on, so their neighbours' counts and shares take in part of that weight.", "The empty d shell of Ba is projected on for the shares, and not for the counts.", "The d shell of Ba is wide enough to take in part of the neighbours' states, so its weight at the Fermi level can be too high.", "These states are calculated without spin–orbit coupling, which would split Ba 5p and Bi 6p."], "caution": "The crystal's structure or ground state is in some doubt; see the notes after the results.", "structure": {"cell": {"a": 8.147, "b": 10.516, "c": 12.142}, "sites": [["Ba", "4a", 0, 0, 0.25], ["Bi", "8j", 0.1359, 0.3202, 0], ["F", "4d", 0.5, 0, 0], ["F", "8j", 0.1338, 0.7178, 0], ["F", "16k", 0.1002, 0.1935, 0.1273], ["F", "16k", 0.2435, 0.0755, 0.3808]], "relaxed_in": "r²SCAN", "starting_structure": "a calculated one from the Alexandria database"}, "values": {"filled_shells": {"Ba 5p": {"electrons_per_atom": 5.9, "centre_eV": -10.15, "lower_mark_eV": -10.6, "upper_mark_eV": -8.2}, "Bi 6s": {"electrons_per_atom": 1.2, "centre_eV": -9.27, "lower_mark_eV": -10.9, "upper_mark_eV": -1.6}, "Bi 6p": {"electrons_per_atom": 0.8, "centre_eV": -5.42, "lower_mark_eV": -6.5, "upper_mark_eV": -4.0}, "F 2p": {"electrons_per_atom": 5.6, "centre_eV": -3.45, "lower_mark_eV": -5.7, "upper_mark_eV": -2.5}}, "states_at_the_fermi_level_per_eV_per_atom": 0.25, "mean_states_per_eV_per_atom_in_ranges_from_the_fermi_level": {"−1.5 to 0 eV": 0.047, "−0.3 to 0 eV": 0.2, "0 to 0.3 eV": 0.2, "0 to 1.5 eV": 0.14}, "shares_at_the_fermi_level_percent": {"F 2p": 57, "Bi 6s": 33, "Bi 6p": 3, "Ba 5d": 2, "the rest": 5}, "states_at_the_fermi_level_per_eV_per_atom_of_its_element": {"Ba 5d": 0.074, "Bi 6s": 0.57, "Bi 6p": 0.046, "F 2p": 0.18}}, "ground_state": {"method": "r²SCAN", "program": "our DFT code", "energy_above_hull_meV_per_atom": 83, "magnetic_order": "none"}, "notes_on_the_results": {"notes": ["Within 1.5 eV of the Fermi level the density of states, per eV and atom and averaged over about 0.1 eV, is highest (0.26) at −0.05 eV. It stays above half of that from −0.23 to +0.28 eV. Unaveraged, it is under 0.002, as in a gap or a very light band, from about −2.27 to −0.57 eV.", "The remaining notes are on the crystal's structure and ground state.", "The ground state's Fermi level lies about 0.6 eV above a gap of about 1.7 eV, with 2 electrons between them for every 28 atoms.", "By the formula's charges, its Bi has a partly filled s shell, so in the real crystal those ions may split into two valences and open a gap. In our tests BaBiO₃, SrBiO₃ and BiO₂ were metals with one Bi site, but had gaps in lower forms with two."]}, "run_times": {"this_property": ["Our DFT code, r²SCAN single point with density of states, 2 runs (28 atoms, 6×6×6 k-mesh, 10×10×10 k-mesh for the density of states): 92 s to 2.0 min each on 16 vCPUs (AMD EPYC).", "Of these, the runs added for the analysis of the shells (methods run: r²SCAN) used 32 vCPU-minutes.", "Of these, the runs added for the analysis of the Fermi level (methods run: r²SCAN) used 25 vCPU-minutes.", "A calculation may also rest on runs that weren't added for it."]}}